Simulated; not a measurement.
{"series": "the step X–H → bare X + H in a nearby bond, in a cell of charge +1 (X is the site's own atom), at the dangling bonds in a stack of SiO₂ on the polar faces of 4H-SiC (model 3)", "what_changes": "the site", "about": "These values are gathered from the members' own records, and the series may have further members that aren't given here. A pair of members is compared in the methods that have both. The methods disagree on it if two put it in opposite orders, each by more than any stated margin, and it's otherwise too close to tell if one is within that margin. Signs are counted likewise. A percentage is null where the mean size is within the margin. Agreement between methods doesn't show that they're right.", "quantities": [{"quantity": "the reverse barrier, in eV", "methods_and_checks": ["Plane-wave PAW DFT, with waves that fade out about a cutoff of 510 eV and end at 561, the one k-point (¼, ¼, ¼) and 0.01 eV of Gaussian smearing. A learned potential proposed each route, and r²SCAN and HSE06 each relaxed its ends and its elastic band, unless a member's note says otherwise. The other hybrids are single points on HSE06's path, and the other functionals on r²SCAN's. Each member has its own lowest route, so the partner atoms can differ, as well as what the series changes. A route has a start and an end. Each is this route's own local minimum, with the reactants or the products side by side, and their lowest form can lie well under it. Against 10 measured activation energies of H₂'s reaction with dangling bonds and of the H's loss, with zero-point terms, HSE06 was 0.35 eV off on average (16% of their size). That missed our marks, but beat predicting no change between like cases. The others' mean misses were: HISS 0.36 eV (17%), r²SCAN 0.39 eV (18%). At the Si and Ge of a channel, its barriers counted from H₂ in the gas were on average 0.33 eV too low (21%), and its energies to free an H atom 0.48 eV too high (18%). Some of the measured barriers count from H₂ dissolved in the oxide, which could move that first error by 0.1 eV (6%) either way. Those are all in Si, SiGe, SiC or SiO₂, and no other material's, passivant's or step's energy was checked. For SiO₂ on the polar faces of 4H-SiC (model 3), the HSE06 barrier for holes from 4H-SiC into amorphous SiO₂, at its (0001) face, is 0.30 eV (11%) under the median of 4 laboratories' measurements, which span 1.1 eV. For SiO₂ on the polar faces of 4H-SiC (model 3), the HSE06 barrier for electrons from the valence edge of 4H-SiC into amorphous SiO₂, at its (0001) face, is 1.05 eV (18%) under one laboratory's measurement."], "members": [{"member": "a dangling bond on C, backed by three Si, at H186, 0.8 Å into the 4H-SiC from interface 2, the C face, (000-1), of 4H-SiC under SiO₂", "note": "In HSE06 and r²SCAN H281 ends on C14 alone, and not midway in a bond.", "HSE06": 0.84, "HISS": 0.97, "r²SCAN": 0.79}, {"member": "a dangling bond on C, backed by three Si, at H187, 0.7 Å into the 4H-SiC from interface 2, the C face, (000-1), of 4H-SiC under SiO₂", "note": "In HSE06 and r²SCAN H281 ends on C3 alone, and not midway in a bond. In r²SCAN another route's end, with the products placed otherwise, lies 0.27 eV under this one's, so the barrier from there is that much higher.", "HSE06": 0.78, "HISS": 0.93, "r²SCAN": 0.74}, {"member": "a dangling bond on Si, backed by three C, at H183, 0.6 Å into the 4H-SiC from interface 1, the Si face, (0001), of 4H-SiC under SiO₂", "note": "In HSE06 and r²SCAN H281 ends on C165 alone, and not midway in a bond.", "HSE06": 0.98, "HISS": 1.01, "r²SCAN": 0.97}], "agreement": {"margin": 0.05, "all methods": {"on_each_member's_sign": {"agree": 3, "disagree": 0}, "on_each_pair's_order": {"agree": 1, "disagree": 0, "too_close_to_tell": 2}}, "HISS against HSE06": {"on_each_member's_sign": {"agree": 3, "disagree": 0}, "on_each_pair's_order": {"agree": 1, "disagree": 0, "too_close_to_tell": 2}, "mean_difference": 0.103, "mean_absolute_difference_as_percent_of_the_mean_size": 11.9, "mean_absolute_difference_in_changes_between_members_as_percent_of_their_mean_size": 60.0}, "r²SCAN against HSE06": {"on_each_member's_sign": {"agree": 3, "disagree": 0}, "on_each_pair's_order": {"agree": 2, "disagree": 0, "too_close_to_tell": 1}, "mean_difference": -0.0333, "mean_absolute_difference_as_percent_of_the_mean_size": 3.8, "mean_absolute_difference_in_changes_between_members_as_percent_of_their_mean_size": 20.0}}}, {"quantity": "the top's height over the separated reactants, with the site neutral, any molecule in the gas and any carrier at the band edge of 4H-SiC, in eV", "methods_and_checks": ["Plane-wave PAW DFT, with waves that fade out about a cutoff of 510 eV and end at 561, the one k-point (¼, ¼, ¼) and 0.01 eV of Gaussian smearing. A learned potential proposed each route, and r²SCAN and HSE06 each relaxed its ends and its elastic band, unless a member's note says otherwise. The other hybrids are single points on HSE06's path, and the other functionals on r²SCAN's. Each member has its own lowest route, so the partner atoms can differ, as well as what the series changes. A route has a start and an end. Each is this route's own local minimum, with the reactants or the products side by side, and their lowest form can lie well under it. Against 10 measured activation energies of H₂'s reaction with dangling bonds and of the H's loss, with zero-point terms, HSE06 was 0.35 eV off on average (16% of their size). That missed our marks, but beat predicting no change between like cases. The others' mean misses were: HISS 0.36 eV (17%), r²SCAN 0.39 eV (18%). At the Si and Ge of a channel, its barriers counted from H₂ in the gas were on average 0.33 eV too low (21%), and its energies to free an H atom 0.48 eV too high (18%). Some of the measured barriers count from H₂ dissolved in the oxide, which could move that first error by 0.1 eV (6%) either way. Those are all in Si, SiGe, SiC or SiO₂, and no other material's, passivant's or step's energy was checked. For SiO₂ on the polar faces of 4H-SiC (model 3), the HSE06 barrier for holes from 4H-SiC into amorphous SiO₂, at its (0001) face, is 0.30 eV (11%) under the median of 4 laboratories' measurements, which span 1.1 eV. For SiO₂ on the polar faces of 4H-SiC (model 3), the HSE06 barrier for electrons from the valence edge of 4H-SiC into amorphous SiO₂, at its (0001) face, is 1.05 eV (18%) under one laboratory's measurement."], "members": [{"member": "a dangling bond on C, backed by three Si, at H186, 0.8 Å into the 4H-SiC from interface 2, the C face, (000-1), of 4H-SiC under SiO₂", "note": "In HSE06 and r²SCAN H281 ends on C14 alone, and not midway in a bond.", "HSE06": 3.15, "HISS": 3.1, "r²SCAN": 3.4}, {"member": "a dangling bond on C, backed by three Si, at H187, 0.7 Å into the 4H-SiC from interface 2, the C face, (000-1), of 4H-SiC under SiO₂", "note": "In HSE06 and r²SCAN H281 ends on C3 alone, and not midway in a bond. In r²SCAN another route's end, with the products placed otherwise, lies 0.27 eV under this one's, so the barrier from there is that much higher.", "HSE06": 3.23, "HISS": 3.17, "r²SCAN": 3.49}, {"member": "a dangling bond on Si, backed by three C, at H183, 0.6 Å into the 4H-SiC from interface 1, the Si face, (0001), of 4H-SiC under SiO₂", "note": "In HSE06 and r²SCAN H281 ends on C165 alone, and not midway in a bond.", "HSE06": 1.98, "HISS": 1.81, "r²SCAN": 2.33}], "agreement": {"margin": 0.05, "all methods": {"on_each_member's_sign": {"agree": 3, "disagree": 0}, "on_each_pair's_order": {"agree": 3, "disagree": 0}}, "HISS against HSE06": {"on_each_member's_sign": {"agree": 3, "disagree": 0}, "on_each_pair's_order": {"agree": 3, "disagree": 0}, "mean_difference": -0.0933, "mean_absolute_difference_as_percent_of_the_mean_size": 3.3, "mean_absolute_difference_in_changes_between_members_as_percent_of_their_mean_size": 9.6}, "r²SCAN against HSE06": {"on_each_member's_sign": {"agree": 3, "disagree": 0}, "on_each_pair's_order": {"agree": 3, "disagree": 0}, "mean_difference": 0.287, "mean_absolute_difference_as_percent_of_the_mean_size": 10.3, "mean_absolute_difference_in_changes_between_members_as_percent_of_their_mean_size": 8.0}}}]}